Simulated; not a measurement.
{"formula": "KTlMnBr4", "space_group": "P2_1/m", "property": "magnetic ground state among collinear orders", "method": {"name": "r²SCAN+U+rVV10 (U = 1.7 eV on Mn)", "program": "dft", "known_error": "On oxides and halides with a U in our tests, it told rightly whether a magnet has a net moment or is an antiferromagnet in 158 of 184, missed measured ordered moments by 0.3 μB on average, and gave an order to 10 of 11 that really have none. Its competing phases and elements may have used any of our builds. Put on one zero, their energies agreed within 0.13 meV per atom in nine of ten, but about one magnetic run in fifty ended in another state."}, "notes": ["The moments are spins alone, and a site's is that within a sphere whose radius is about 0.4 of its atom's shortest bond.", "The values with spin–orbit coupling rest on a further run, with no atom moved and the spins started along c. All the others leave it out.", "In our tests on five chlorides and bromides, the gap in r²SCAN with a U was up to 1.5 eV too narrow.", "With spin–orbit coupling a gap in r²SCAN+U+rVV10 is usually too narrow, so it needn't be nearer the real one than the gap without."], "caution": "Some of these results are doubtful; see the notes after them.", "values": {"magnetic_order": "antiferromagnetic", "kind_of_order_is_decided_in_this_method": true, "net_moment_μB_per_formula_unit": 0.0, "site_moments_μB": {"Mn": [4.39, -4.39]}, "with_spin_orbit": {"sizes_of_spin_moments_μB": {"Mn": 4.39}}, "without_it_on_the_same_k_points": {"sizes_of_spin_moments_μB": {"Mn": 4.39}}, "list_of_orders": [{"order": "the ground state's order (spins opposed in half of the Mn–Mn pairs at 5.82 Å, half at 6.50 Å and all at 7.45 Å)", "energy_meV_per_magnetic_atom": -0.9}, {"order": "spins opposed in half of the Mn–Mn pairs at 5.82 Å, half at 6.50 Å and none at 7.45 Å", "energy_meV_per_magnetic_atom": -0.8}, {"order": "spins opposed in all of the Mn–Mn pairs at 5.82 Å, none at 6.50 Å and all at 7.45 Å", "energy_meV_per_magnetic_atom": -0.7}, {"order": "spins opposed in all of the Mn–Mn pairs at 5.82 Å, all at 6.50 Å and all at 7.45 Å", "energy_meV_per_magnetic_atom": -0.7}, {"order": "parallel spins", "energy_meV_per_magnetic_atom": 0}]}, "structure": {"cell": {"a": 7.445, "b": 7.35, "c": 8.921, "beta": 108.1}, "sites": [["K", "2e", 0.2271, 0.25, 0.0583], ["Tl", "2e", 0.2566, 0.25, 0.5637], ["Mn", "2e", 0.7746, 0.25, 0.2], ["Br", "2e", 0.584, 0.25, 0.3848], ["Br", "2e", 0.5854, 0.25, 0.9142], ["Br", "4f", -0.0069, 0.0078, 0.7434]], "relaxed_in": "r²SCAN+U+rVV10 (U = 1.7 eV on Mn)", "starting_structure": "a calculated one from the Alexandria database"}, "ground_state": {"method": "r²SCAN+U+rVV10", "program": "dft", "energy_above_hull_meV_per_atom": 45}, "notes_on_the_results": {"notes": ["By their coarse meshes of k-points, the list's energies can be several meV off.", "The lowest orders that were compared lie within 1 meV per magnetic atom of each other, so in this method the crystal would order only below about 10 K, if at all, unless other pairs of spins couple more strongly.", "Spins are opposed in half of the Mn–Mn pairs at 5.82 Å and in half at 6.50 Å. The spins form alternating (110) layers, 5.1 Å apart.", "This is the lowest state found from ten collinear starts. The list's distances and energies, per Mn, are from rougher runs with fewer k-points, on the structure relaxed from parallel spins. With the full k-points, and relaxed only where that promised a gain, this state lies 0.9 meV per Mn below parallel spins. Relaxing this order promised next to no gain, so its structure is the one to which the parallel start relaxed. The list leaves out further states, from −0.6 up."]}}